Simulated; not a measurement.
{"formula": "Pt3GaSi2", "space_group": "P2_1/m", "property": "relaxed structure and formation energy", "method": {"name": "r²SCAN", "program": "our DFT code", "known_error": "On alloys and other crystals with few anions or none in our tests, it missed measured formation enthalpies by 0.05 eV per atom and volumes by 1.5% on average. Its competing phases and elements may have used any of our builds. Put on one zero, their energies agreed within 0.13 meV per atom in nine of ten, but about one magnetic run in fifty ended in another state."}, "notes": ["A learned potential took the relaxation's first steps, and DFT finished it. No distortion of lower symmetry was looked for, except any that an order of spins or orbitals brings, so the crystal may be unstable against one.", "The values with spin–orbit coupling rest on a further run, with no atom moved. All the others leave it out. In our tests on six compounds, our DFT code and VASP differed by 0.01 eV per atom on average in the coupling's effect on the formation energy.", "The hull is built from a list of measured and predicted phases of these elements, in the same method. Most of those were relaxed by a learned potential and then loosely by DFT, which in a few left the potential's cell as it was.", "In our tests the cohesive energies of 22 transition metals missed by 0.4 eV per atom on average, and a compound carries its elements' errors in proportion.", "The states at the Fermi level are averaged over about 0.1 eV.", "A label such as Pt1 counts that element's sites, in the structure's order.", "The formation energy is relative to fcc Pt, α-Ga and diamond Si.", "Our list of phases has no other structure of this formula, so none was compared."], "structure": {"cell": {"a": 6.063, "b": 3.527, "c": 8.804, "beta": 102.37}, "sites": [["Pt", "2e", 0.0867, 0.25, 0.154], ["Pt", "2e", 0.3129, 0.25, 0.8277], ["Pt", "2e", 0.3188, 0.25, 0.5029], ["Ga", "2e", 0.9554, 0.25, 0.6204], ["Si", "2e", 0.502, 0.25, 0.2886], ["Si", "2e", 0.7086, 0.25, 0.9633]], "relaxed_in": "r²SCAN", "before_relaxation": {"source": "a calculated one from the Alexandria database", "space_group": "P2_1/m", "cell": {"a": 6.041, "b": 3.544, "c": 8.892, "beta": 99.62}, "sites": [["Pt", "2e", 0.0972, 0.25, 0.1498], ["Pt", "2e", 0.302, 0.25, 0.8332], ["Pt", "2e", 0.3213, 0.25, 0.5109], ["Ga", "2e", 0.9482, 0.25, 0.6242], ["Si", "2e", 0.5011, 0.25, 0.2876], ["Si", "2e", 0.6958, 0.25, 0.9627]]}}, "values": {"formation_energy_eV_per_atom": -0.636, "energy_above_hull_meV_per_atom": 106, "cohesive_energy_eV_per_atom": 5.51, "band_gap_eV": 0.0, "states_at_fermi_level_per_eV_per_atom": 0.22, "unenhanced_sommerfeld_coefficient_mJ_per_K2_per_mol_of_atoms": 0.52, "density_g_per_cm3": 12.84, "volume_Å3_per_atom": 15.33, "magnetic_order": "none", "formation_energy_with_spin_orbit_eV_per_atom": -0.608, "band_gap_with_spin_orbit_eV": 0.0, "states_at_fermi_level_with_spin_orbit_per_eV_per_atom": 0.23, "dimensions_of_bonding": 3, "is_polar": false, "nearest_neighbours_Å": {"Pt–Si": 2.39, "Pt–Ga": 2.51}, "neighbours": {"Pt1": "4 Si (2 at 2.50, 1 at 2.53 and 1 at 2.54 Å), 2 Ga at 2.71 Å and 3 Pt (2 at 3.03 and 1 at 3.09 Å)", "Pt2": "5 Si (2 at 2.43, 1 at 2.44 and 2 at 2.57 Å), 1 Ga at 2.52 Å and 3 Pt (1 at 2.87 and 2 at 3.03 Å)", "Pt3": "3 Si (1 at 2.39 and 2 at 2.61 Å), 3 Ga (2 at 2.51 and 1 at 2.63 Å) and 3 Pt (2 at 2.83 and 1 at 2.87 Å)", "Ga": "6 Pt at 2.51 to 2.71 Å and 2 Ga at 2.90 Å", "Si1": "6 Pt at 2.39 to 2.61 Å and 2 Si at 2.91 Å", "Si2": "6 Pt at 2.44 to 2.57 Å and 2 Si at 2.91 Å"}, "shortest_distances_of_other_pairs_Å": {"Ga–Si": 3.52}, "lowest_mixture_of_other_formulas": [{"formula": "Pt4GaSi3", "space_group": "Pm", "share_of_atoms": 0.667, "formation_energy_eV_per_atom": -0.737, "structure_is_by_analogy": true}, {"formula": "Pt2GaSi", "space_group": "P2_1/m", "share_of_atoms": 0.333, "formation_energy_eV_per_atom": -0.754, "structure_is_by_analogy": true}], "energy_above_that_mixture_meV_per_atom": 106}, "notes_on_the_results": {"notes": ["No lower state came from starting with parallel spins."]}, "run_times": {"relaxation_and_ground_state": ["The learned potential PET-MAD, first guess at the structure, which DFT may not use (12 atoms): 22 s on 4 vCPUs (AMD EPYC).", "Our DFT code, r²SCAN single point, 2 runs (12 atoms): 13 s (48 k-points, spin-polarised) and 13 s (168 k-points, light settings) on 4 vCPUs (Intel Xeon).", "Our DFT code, r²SCAN single point, 3 runs (12 atoms): from 6 s (168 k-points, spin-polarised, light settings) to 10 s (490 k-points) on 16 vCPUs (AMD EPYC), summing to 24 s.", "Our DFT code, r²SCAN relaxation, 2 runs (12 atoms): 20 s (490 k-points, 6 steps) and 25 s (210 k-points, 11 steps) on 16 vCPUs (AMD EPYC).", "Our DFT code, r²SCAN single point with band energies (12 atoms, 252 k-points, bands at 351 k-points): 17 s on 16 vCPUs (AMD EPYC).", "Our DFT code, r²SCAN single point with density of states (12 atoms, 96 k-points, 768-point k-mesh for the density of states): 10 s on 16 vCPUs (AMD EPYC).", "Our DFT code, r²SCAN+SOC single point with density of states (12 atoms, 96 k-points, 768-point k-mesh for the density of states): 38 s on 16 vCPUs (Intel Xeon).", "Together these used 39 vCPU-minutes."]}}